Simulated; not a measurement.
{"formula": "C11H10BrNO2", "space_group": "P2_1", "property": "Bader charges", "method": {"name": "r²SCAN+rVV10, with Bader's analysis of the density", "program": "our DFT code", "known_error": "In our tests on over 100 crystals, our DFT code's and VASP's mean charges of an element differed by 0.01 e in the median, and by about 0.3 e at most, in perchlorates, where our DFT code's match a calculation with all the electrons."}, "notes": ["Sites are numbered by element in the order of the structure's list, and are given only where an element's atoms differ by 0.05 e or more.", "A Bader charge is not an oxidation state: in a salt it's usually smaller, and in an alloy it also counts how the atoms share the space.", "Our own script averages the atoms' charges, and gives any maximum of the density on a bond between two like atoms of a non-metal or metalloid to those atoms.", "The remaining notes are on the crystal's structure and ground state.", "In a crystal of molecules, the gap in r²SCAN+rVV10 was typically 35 to 45% narrower than by G₀W₀ in our tests."], "caution": "The crystal's structure or ground state is in some doubt; see the notes after the results.", "values": {"mean_charges_e": {"C": 0.29, "H": 0.07, "O": -1.21, "N": -1.28, "Br": -0.19}, "charges_of_unlike_sites_e": {"C1": -0.04, "C2": -0.03, "C3": 1.48, "C4": 0.37, "C5": -0.02, "C6": -0.05, "C7": 0.0, "C8": -0.05, "C9": 0.04, "C10": 0.0, "C11": 1.48, "H1": 0.07, "H2": 0.04, "H3": 0.04, "H4": 0.09, "H5": 0.07, "H6": 0.1, "H7": 0.07, "H8": 0.09, "H9": 0.05, "H10": 0.09}, "mean_basin_volumes_Å3": {"C": 9.1, "H": 6.2, "O": 18.4, "N": 11.1, "Br": 35.6}}, "structure": {"cell": {"a": 4.479, "b": 7.444, "c": 14.768, "beta": 89.85}, "sites": [["C", "2a", 0.0447, 0, 0.1969], ["C", "2a", 0.0721, 0.2719, 0.1138], ["C", "2a", 0.1076, 0.8585, 0.2644], ["C", "2a", 0.0847, 0.05, 0.7049], ["C", "2a", 0.1445, 0.7074, 0.9455], ["C", "2a", 0.139, 0.9074, 0.551], ["C", "2a", 0.1713, 0.1675, 0.1862], ["C", "2a", 0.1763, 0.4365, 0.861], ["C", "2a", 0.2028, 0.0697, 0.6086], ["C", "2a", 0.2745, 0.5385, 0.9332], ["C", "2a", 0.2652, 0.2545, 0.8297], ["H", "2a", 0.0967, 0.3714, 0.449], ["H", "2a", 0.1459, 0.5011, 0.2963], ["H", "2a", 0.0892, 0.1829, 0.5762], ["H", "2a", 0.1664, 0.4045, 0.1037], ["H", "2a", 0.2146, 0.7884, 1.0024], ["H", "2a", 0.2208, 0.9224, 0.4821], ["H", "2a", 0.2177, 0.9546, 0.7437], ["H", "2a", 0.3425, 0.2148, 0.2322], ["H", "2a", 0.4403, 0.1022, 0.609], ["H", "2a", 0.4463, 0.492, 0.979], ["O", "2a", 0.2932, 0.8563, 0.3242], ["O", "2a", 0.4525, 0.1537, 0.8609], ["N", "2a", 0.0873, 0.2176, 0.7546], ["Br", "2a", 0.3427, 0.6897, 0.5975]], "relaxed_in": "r²SCAN+rVV10", "starting_structure": "a measured one from the Crystallography Open Database"}, "ground_state": {"method": "r²SCAN+rVV10", "program": "our DFT code", "energy_above_hull_meV_per_atom": 220, "magnetic_order": "none"}, "notes_on_the_results": {"notes": ["The remaining notes are on the crystal's structure and ground state.", "Its volume ends 8% smaller and its cell's a ends 7% shorter than in the measured structure from which it began. The calculation leaves out thermal and zero-point expansion."]}, "run_times": {"this_property": ["Our DFT code, r²SCAN+rVV10 single point with Bader charges (50 atoms, 80 k-points): 49 s on 16 vCPUs (Intel Xeon)."]}}